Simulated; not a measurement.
{"material": "Ni₂B on F-terminated diamond(111)", "family": "contacts to diamond", "design": {"semiconductor": "diamond", "face": "(111)", "contact": "Ni2B", "termination": "F"}, "name": "Ni₂B on F-terminated diamond(111)", "semiconductor": "diamond", "semiconductor_face": "(111)", "contact": "Ni2B", "contact_structure": "relaxed from COD 1511265", "contact_space_group": "I4/mcm", "spin": "none, so any magnetic order is left out", "terminating_element": "F", "segregated_element": null, "method": "Periodic cells of alternating semiconductor and contact, each with two interfaces and its own orientation of the contact, which takes the strain. The learned potential PET-MAD chose each cell's endings and arrangement. Our DFT code then relaxed all but the semiconductor's middle in r²SCAN (PAW, 480 eV). A barrier joins r²SCAN's Fermi level to the bulk's HSE06 band edges through the electrostatic potential in that middle, with spin–orbit coupling in the valence edge. It and the interface energy are means of the cell's two interfaces. The interface energy is against the bulk semiconductor and the strained contact, whose strain energy is the learned potential's, at the chemical potentials given, which are in the middle of any range that is left free, and against the pure element for any added atoms. That with no reservoir has each cell at the potentials that favour it least, of those that the two crystals allow. A relaxation has settled once its forces are under 0.12 eV/Å and the next step promises under 0.03 eV, or once they are under 0.35 eV/Å and two steps have gained under 0.03 eV.", "check_against_measurements": {"summary": "This method failed its comparison with measurements on such contacts. Against published hole barriers of 38 contacts on bare or terminated diamond, it was 0.62 eV off (root mean square), and 0.31 eV too high on average. The difference between two contacts or terminations was 0.66 eV off, which ties with the 0.67 eV of predicting none. Compounds and interface energies are unchecked. That comparison came before terminated faces were made to keep their order, and a rerun of most of those cases was no better. The calculated gap is 5.30 eV, against a measured 5.47 (as quoted by Baumann and Nemanich, Journal of Applied Physics 83, 2072, 1998). So these values are this method's, and aren't known to be a real contact's.", "properties": {}}, "notes": ["with one cell, the barrier is that of the arrangement found, and another search could give a different one", "the interface energy includes the added atoms' binding, against their own gas or crystal, so it can be negative", "every interface is clean and at 0 K; the search lets the outer 3 to 4 Å of each crystal mix, which for a reactive metal can take up most or all of the contact, as that may be only 11 Å thick", "the search is short and can miss the lowest arrangement, and the barriers have no image lowering or band bending", "the k-mesh is shifted to leave out the zone's centre, so states at a band's very edge aren't sampled; a negative barrier means that the Fermi level lies in the band, and its size is rough", "VASP supplied the band edges' small steps from the k-mesh to the true extrema, and the spin–orbit shift", "each face has one terminating atom for each of its outer atoms, and the search favoured arrangements that keep that layer on it under the contact"], "electron_barrier_eV": 1.03, "hole_barrier_eV": 4.27, "hse06_band_gap_eV": 5.3, "interface_energy_J_per_m2": -3.06, "interface_energy_with_no_reservoir_J_per_m2": -2.74, "values_are": "means over the cells", "cells_without_a_result": 0, "barrier_standard_error_eV": 0.23, "barrier_standard_error_is": "from the 0.23 eV by which such a contact's cells usually scatter", "chemical_potentials_against_the_elements_eV": {"C": 0.0, "Ni": -0.22, "B": -0.43}, "cells": [{"contact_face": "(100)", "contact_strains_percent": [3.5, 2.2], "area_angstrom2": 22.0, "formula": "C80B10F8Ni24", "electron_barrier_eV": 1.03, "hole_barrier_eV": 4.27, "interface_energy_J_per_m2": -3.06, "k_mesh": [6, 6, 1], "largest_force_eV_per_angstrom": 0.179, "relaxation_settled": true, "thickest_mixed_layer_angstrom": 0.0, "contact_atoms": 34, "contact_atoms_over_3.6_angstrom_from_the_semiconductors": 34, "structure_from_the_learned_potential": {"lattice_angstrom": [[0.0, 4.361, 0.0], [-5.035, 0.0, 0.0], [2.486, 0.691, 38.851]], "species": ["Ni", "Ni", "Ni", "Ni", "B", "B", "Ni", "Ni", "Ni", "Ni", "F", "F", "F", "F", "C", "C", "C", "C", "C", "C", "C", "C", "C", "C", "C", "C", "C", "C", "C", "C", "C", "C", "C", "C", "C", "C", "C", "C", "C", "C", "C", "C", "C", "C", "C", "C", "C", "C", "C", "C", "C", "C", "C", "C", "C", "C", "C", "C", "C", "C", "C", "C", "C", "C", "C", "C", "C", "C", "C", "C", "C", "C", "C", "C", "C", "C", "C", "C", "C", "C", "C", "C", "C", "C", "C", "C", "C", "C", "C", "C", "C", "C", "C", "C", "F", "F", "F", "F", "Ni", "Ni", "Ni", "Ni", "B", "B", "Ni", "Ni", "Ni", "Ni", "B", "B", "Ni", "Ni", "Ni", "Ni", "B", "B", "Ni", "Ni", "Ni", "Ni", "B", "B"], "cartesian_positions_angstrom": [[-4.636, 2.187, -17.237], [-1.335, 0.008, -17.236], [-2.122, 2.188, -16.44], [-3.853, 0.006, -16.438], [-0.468, 3.27, -15.614], [-0.468, 1.103, -15.614], [-2.106, 0.007, -14.867], [-3.86, 2.186, -14.858], [-4.73, 0.005, -14.147], [-1.251, 2.186, -14.145], [-5.039, 4.376, -11.909], [-2.518, 4.373, -11.898], [-1.268, 2.203, -11.911], [-3.78, 2.185, -11.9], [-2.512, -0.003, -10.514], [-3.773, 2.176, -10.517], [-5.033, -0.0, -10.504], [-1.26, 2.181, -10.506], [-1.255, 0.73, -10.023], [-5.032, 2.904, -10.027], [-3.772, 0.724, -10.024], [-2.517, 2.903, -10.022], [-1.26, 0.729, -8.473], [-0.001, 2.908, -8.473], [-2.516, 2.911, -8.474], [-3.774, 0.726, -8.474], [-2.517, 1.458, -7.96], [-3.775, 3.634, -7.961], [-1.258, 3.637, -7.956], [0.002, 1.454, -7.962], [-2.518, 1.454, -6.42], [-1.259, 3.637, -6.414], [-3.777, 3.634, -6.419], [-5.036, 1.452, -6.42], [-5.035, 4.36, -5.904], [-2.519, 4.364, -5.905], [-1.26, 2.181, -5.907], [-3.776, 2.179, -5.907], [-1.261, 2.18, -4.366], [-0.001, 4.362, -4.366], [-2.517, 0.001, -4.366], [-3.777, 2.181, -4.369], [-3.778, 0.728, -3.854], [0.0, 2.907, -3.856], [-1.259, 0.727, -3.852], [-2.52, 2.908, -3.854], [-3.777, 0.727, -2.313], [0.0, 2.907, -2.313], [-1.259, 0.727, -2.313], [-2.518, 2.907, -2.313], [-2.518, 1.454, -1.799], [-3.777, 3.634, -1.799], [0.0, 1.454, -1.799], [-1.259, 3.634, -1.799], [-2.518, 1.454, -0.257], [-3.777, 3.634, -0.257], [0.0, 1.454, -0.257], [-1.259, 3.634, -0.257], [-1.259, 2.18, 0.257], [-2.518, 4.361, 0.257], [-3.777, 2.18, 0.257], [0.0, 4.361, 0.257], [-1.259, 2.18, 1.799], [-2.518, 4.361, 1.799], [-3.777, 2.18, 1.799], [0.0, 4.361, 1.799], [0.0, 2.907, 2.313], [-1.259, 0.727, 2.313], [-2.518, 2.907, 2.313], [-3.777, 0.727, 2.313], [0.003, 2.905, 3.851], [-1.258, 0.728, 3.856], [-2.515, 2.909, 3.855], [-3.776, 0.725, 3.853], [-3.775, 3.634, 4.367], [-5.033, 1.452, 4.365], [-1.253, 3.635, 4.365], [-2.519, 1.453, 4.367], [-3.774, 3.634, 5.906], [-1.257, 3.629, 5.903], [-5.031, 1.45, 5.906], [-2.516, 1.451, 5.91], [-2.514, 4.357, 6.418], [-3.773, 2.181, 6.416], [-5.036, -0.004, 6.416], [-1.256, 2.176, 6.414], [-2.516, 4.355, 7.967], [-1.253, 2.172, 7.965], [-3.775, 2.177, 7.969], [-5.032, 4.358, 7.965], [-2.511, 2.902, 8.445], [-1.258, 0.718, 8.455], [-3.774, 0.721, 8.446], [-5.034, 2.907, 8.46], [-1.261, 0.718, 9.839], [0.007, 2.914, 9.842], [-2.521, 2.901, 9.852], [-3.781, 0.731, 9.857], [-3.802, 0.705, 12.093], [-2.246, 2.886, 12.098], [-1.375, 0.705, 12.805], [-4.658, 2.884, 12.813], [-3.019, 3.986, 13.563], [-3.019, 1.786, 13.563], [-1.368, 2.885, 14.388], [-4.675, 0.704, 14.391], [-3.884, 2.884, 15.185], [-2.15, 0.704, 15.188], [-0.502, 3.967, 15.984], [-0.501, 1.799, 15.984], [-2.139, 2.882, 16.81], [-3.9, 0.702, 16.808], [-1.374, 0.701, 17.582], [-4.659, 2.882, 17.585], [-3.019, 1.787, 18.4], [-3.018, 3.975, 18.4], [-4.66, 0.7, 19.218], [-1.376, 2.88, 19.218], [-3.897, 2.88, 19.991], [-2.136, 0.7, 19.993], [-0.501, 3.969, 20.816], [-0.5, 1.789, 20.816]]}, "structure_relaxed_in_r2scan": {"lattice_angstrom": [[0.0, 4.361, 0.0], [-5.035, 0.0, 0.0], [2.499, 0.677, 40.289]], "species": ["Ni", "Ni", "Ni", "Ni", "B", "B", "Ni", "Ni", "Ni", "Ni", "F", "F", "F", "F", "C", "C", "C", "C", "C", "C", "C", "C", "C", "C", "C", "C", "C", "C", "C", "C", "C", "C", "C", "C", "C", "C", "C", "C", "C", "C", "C", "C", "C", "C", "C", "C", "C", "C", "C", "C", "C", "C", "C", "C", "C", "C", "C", "C", "C", "C", "C", "C", "C", "C", "C", "C", "C", "C", "C", "C", "C", "C", "C", "C", "C", "C", "C", "C", "C", "C", "C", "C", "C", "C", "C", "C", "C", "C", "C", "C", "C", "C", "C", "C", "F", "F", "F", "F", "Ni", "Ni", "Ni", "Ni", "B", "B", "Ni", "Ni", "Ni", "Ni", "B", "B", "Ni", "Ni", "Ni", "Ni", "B", "B", "Ni", "Ni", "Ni", "Ni", "B", "B"], "cartesian_positions_angstrom": [[-4.664, 2.205, -18.047], [-1.326, 0.024, -18.046], [-2.18, 2.205, -17.278], [-3.816, 0.024, -17.278], [-0.478, 3.29, -16.474], [-0.478, 1.12, -16.474], [-2.13, 0.025, -15.633], [-3.862, 2.205, -15.626], [-4.765, 0.024, -15.007], [-1.234, 2.205, -15.004], [-5.034, 4.364, -11.887], [-2.518, 4.359, -11.885], [-1.264, 2.182, -11.886], [-3.776, 2.181, -11.89], [-2.518, 0.001, -10.525], [-3.774, 2.18, -10.529], [-5.037, 0.0, -10.525], [-1.26, 2.182, -10.524], [-1.259, 0.729, -10.023], [-5.033, 2.907, -10.027], [-3.778, 0.727, -10.024], [-2.518, 2.908, -10.021], [-1.259, 0.728, -8.477], [0.001, 2.908, -8.482], [-2.516, 2.909, -8.474], [-3.776, 0.727, -8.477], [-2.517, 1.455, -7.962], [-3.777, 3.634, -7.962], [-1.256, 3.635, -7.961], [0.0, 1.455, -7.964], [-2.517, 1.454, -6.421], [-1.258, 3.635, -6.42], [-3.776, 3.633, -6.421], [-5.037, 1.454, -6.422], [-5.033, 4.361, -5.908], [-2.518, 4.361, -5.908], [-1.259, 2.182, -5.907], [-3.778, 2.179, -5.909], [-1.26, 2.182, -4.366], [0.0, 4.361, -4.367], [-2.517, 0.0, -4.367], [-3.777, 2.18, -4.369], [-3.776, 0.726, -3.854], [0.0, 2.907, -3.854], [-1.258, 0.728, -3.854], [-2.519, 2.907, -3.853], [-3.777, 0.727, -2.313], [0.0, 2.907, -2.313], [-1.259, 0.727, -2.313], [-2.518, 2.907, -2.313], [-2.518, 1.454, -1.799], [-3.777, 3.634, -1.799], [0.0, 1.454, -1.799], [-1.259, 3.634, -1.799], [-2.518, 1.454, -0.257], [-3.777, 3.634, -0.257], [0.0, 1.454, -0.257], [-1.259, 3.634, -0.257], [-1.259, 2.18, 0.257], [-2.518, 4.361, 0.257], [-3.777, 2.18, 0.257], [0.0, 4.361, 0.257], [-1.259, 2.18, 1.799], [-2.518, 4.361, 1.799], [-3.777, 2.18, 1.799], [0.0, 4.361, 1.799], [0.0, 2.907, 2.313], [-1.259, 0.727, 2.313], [-2.518, 2.907, 2.313], [-3.777, 0.727, 2.313], [-0.001, 2.909, 3.855], [-1.259, 0.727, 3.856], [-2.516, 2.908, 3.855], [-3.776, 0.727, 3.856], [-3.776, 3.634, 4.367], [-5.035, 1.454, 4.367], [-1.259, 3.635, 4.371], [-2.517, 1.455, 4.37], [-3.775, 3.636, 5.908], [-1.258, 3.633, 5.911], [-5.033, 1.453, 5.908], [-2.517, 1.453, 5.911], [-2.517, 4.36, 6.426], [-3.776, 2.182, 6.424], [-5.034, 0.0, 6.422], [-1.257, 2.179, 6.423], [-2.519, 4.36, 7.974], [-1.259, 2.178, 7.972], [-3.777, 2.179, 7.972], [-5.036, 4.363, 7.97], [-2.518, 2.905, 8.47], [-1.26, 0.726, 8.475], [-3.777, 0.727, 8.473], [-5.035, 2.908, 8.47], [-1.262, 0.723, 9.836], [-0.0, 2.91, 9.832], [-2.52, 2.911, 9.837], [-3.775, 0.723, 9.838], [-3.766, 0.701, 12.745], [-2.265, 2.881, 12.751], [-1.361, 0.7, 13.373], [-4.667, 2.881, 13.372], [-3.015, 3.975, 14.215], [-3.015, 1.786, 14.216], [-1.314, 2.881, 15.02], [-4.714, 0.701, 15.019], [-3.86, 2.881, 15.786], [-2.167, 0.701, 15.788], [-0.496, 3.971, 16.62], [-0.496, 1.791, 16.62], [-2.137, 2.881, 17.426], [-3.891, 0.701, 17.426], [-1.365, 0.701, 18.194], [-4.664, 2.881, 18.194], [-3.014, 1.792, 19.016], [-3.014, 3.971, 19.016], [-4.663, 0.701, 19.837], [-1.365, 2.882, 19.839], [-3.892, 2.882, 20.606], [-2.138, 0.701, 20.605], [-0.496, 3.974, 21.411], [-0.497, 1.789, 21.411]]}}], "notes_on_the_results": {"notes": ["the search could add or remove atoms at the chemical potentials given, as if from a reservoir, and the interface energy includes what that gained; had the two crystals been their only source, with pure elements left over, the same cells would give −2.74 J/m², or less if those elements reacted in turn"]}, "run_times": ["structure search with the learned potential PET-MAD (122 atoms): 769 s on 16 vCPUs (AMD EPYC).", "r²SCAN relaxation in our DFT code (122 atoms): 526 s on 16 vCPUs (AMD EPYC).", "r²SCAN single point in our DFT code (122 atoms): 455 s on 16 vCPUs (Intel Xeon)."]}